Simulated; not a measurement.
{"formula": "Ti5Nb2Au", "space_group": "I4/mmm", "property": "Bader charges", "method": {"name": "r²SCAN, with Bader's analysis of the density", "program": "our DFT code", "known_error": "In our tests on over 100 crystals, our DFT code's and VASP's mean charges of an element differed by 0.01 e in the median, and by about 0.3 e at most, in perchlorates, where our DFT code's match a calculation with all the electrons."}, "notes": ["Sites are numbered by element in the order of the structure's list, and are given only where an element's atoms differ by 0.05 e or more.", "A Bader charge is not an oxidation state: in a salt it's usually smaller, and in an alloy it also counts how the atoms share the space.", "Our own script averages the atoms' charges, and gives any maximum of the density on a bond between two like atoms of a non-metal or metalloid to those atoms.", "Electrons between the atoms, as in an electride, count as an atom's unless the density has a maximum there.", "The values leave out spin–orbit coupling.", "The remaining notes are on the crystal's structure and ground state.", "r²SCAN can give a metal moments that are too large, or that the real one lacks, and can choose the wrong order."], "caution": "The crystal's structure or ground state is in some doubt; see the notes after the results.", "structure": {"cell": {"a": 6.499, "c": 6.447}, "sites": [["Ti", "2a", 0, 0, 0], ["Ti", "8f", 0.25, 0.25, 0.25], ["Nb", "4c", 0, 0.5, 0], ["Au", "2b", 0, 0, 0.5]], "relaxed_in": "r²SCAN", "starting_structure": "a calculated one from the Alexandria database"}, "values": {"mean_charges_e": {"Ti": 0.77, "Nb": -0.81, "Au": -2.24}, "charges_of_unlike_sites_e": {"Ti1": 0.56, "Ti2": 0.82}, "mean_basin_volumes_Å3": {"Ti": 12.9, "Nb": 22.4, "Au": 26.7}}, "ground_state": {"method": "r²SCAN", "program": "our DFT code", "energy_above_hull_meV_per_atom": 93, "magnetic_order": "antiferromagnetic"}, "notes_on_the_results": {"notes": ["The remaining notes are on the crystal's structure and ground state.", "In its magnetic order, a distortion shifts atoms by up to 0.03 Å, which is averaged out in the structure that is given."]}, "run_times": {"this_property": ["Our DFT code, r²SCAN single point with Bader charges (32 atoms, 192 k-points, spin-polarised): 3.0 min on 16 vCPUs (Intel Xeon)."]}}